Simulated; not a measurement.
{"formula": "BiRe2O6", "space_group": "C2/c", "property": "Seebeck coefficient against doping and temperature", "of": {"carriers": "electrons"}, "method": {"name": "Boltzmann equation at a constant relaxation time, on HSE06's bands with spin–orbit coupling, as our own script fitted them to its levels and r²SCAN's", "program": "The DFT code and BoltzTraP2 26.3.1", "known_error": "In our tests on five undoped semimetals at 300 K, it had the wrong sign in two, and missed the measured coefficients by 8 to 79 μV/K, while it gave another, Fe₂VAl, a false gap of about 1 eV. In later tests with the DFT code on ScAs and WSi₂, whose bands overlap by over 1 eV, it had the right signs, and missed their small coefficients by up to 7 μV/K. Our only test on a doped crystal whose bands overlap by over 0.1 eV in r²SCAN was Cu₃SbSe₄, which is really a semiconductor, and there it missed measured coefficients by up to 370 μV/K. Our checks add no k-points between the lines that a note describes, so a value can occasionally be off by several times what they show, above all where many bands cross near an edge, as in a supercell."}, "notes": ["Each mass is that of one parabolic band with as many electrons and the same conductivity or Seebeck coefficient. Those are of the electrons alone, and count the undoped crystal's own among them.", "The values without an axis are for grains of all orientations side by side. In so low a symmetry the axes are the conductivity's principal ones, which are found anew at each doping and temperature.", "While one sign of carrier conducts, the coefficient depends on how the relaxation time changes with energy, and not on its length. The second set of values has scattering in proportion to the density of states, which in doped crystals missed measurements by more, nearly always falling short, and sometimes had the wrong sign. Among undoped semimetals it had the measured sign in CoSi, NbP, NbAs, TaAs and ScAs, but on r²SCAN's bands not in Fe₂VAl.", "Doping only moves the Fermi level in the static crystal's bands, which is crude at 10²¹ per cm³. Phonon drag and polarons are left out, and whether the crystal can be so doped or so heated isn't calculated."], "caution": "Some of these results are doubtful; see the notes after them.", "structure": {"cell": {"a": 16.089, "b": 4.93, "c": 5.534, "beta": 92.3}, "sites": [["Bi", "4e", 0, 0.2241, 0.25], ["Re", "8f", 0.1817, 0.265, 0.8897], ["O", "8f", 0.0709, 0.096, 0.9175], ["O", "8f", 0.1397, 0.4738, 0.614], ["O", "8f", 0.2157, 0.0201, 0.1694]], "relaxed_in": "r²SCAN", "starting_structure": "a calculated one from the Materials Project"}, "values": {"net_doping_per_cm3": [1e+18, 1e+19, 1e+20, 1e+21], "seebeck_coefficient_microvolt_per_K": {"300 K": [-13, -13, -12, -8], "600 K": [-13, -13, -13, -6], "900 K": [-8, -8, -7, -2]}, "seebeck_coefficient_with_scattering_by_density_of_states_microvolt_per_K": {"300 K": [2, 2, 3, 7], "600 K": [24, 24, 24, 21], "900 K": [48, 48, 47, 41]}, "seebeck_coefficient_by_axis_microvolt_per_K": {"best conducting": {"300 K": [-8, -8, -7, -1], "600 K": [-5, -5, -4, -19], "900 K": [2, 2, 2, -15]}, "second": {"300 K": [-19, -19, -19, -15], "600 K": [-24, -24, -23, 6], "900 K": [-18, -18, -18, 12]}, "third": {"300 K": [-5, -5, -5, -8], "600 K": [4, 4, 3, 2], "900 K": [10, 10, 9, 6]}}, "conductivity_over_relaxation_time_1e18_per_ohm_m_s": {"300 K": [92, 92, 92, 99], "600 K": [89, 89, 90, 94], "900 K": [87, 87, 87, 89]}, "conductivity_over_relaxation_time_by_axis_1e18_per_ohm_m_s": {"best conducting": {"300 K": [140, 140, 140, 150], "600 K": [130, 130, 130, 140], "900 K": [130, 130, 130, 130]}, "second": {"300 K": [130, 130, 130, 140], "600 K": [130, 130, 130, 130], "900 K": [120, 120, 120, 130]}, "third": {"300 K": [8.6, 8.6, 8.7, 9.2], "600 K": [9.0, 9.0, 9.0, 9.0], "900 K": [9.2, 9.2, 9.2, 9.1]}}, "undoped_seebeck_coefficient_microvolt_per_K": {"300 K": -13, "600 K": -13, "900 K": -8}, "undoped_seebeck_coefficient_with_scattering_by_density_of_states_microvolt_per_K": {"300 K": 2, "600 K": 24, "900 K": 48}, "undoped_seebeck_coefficient_by_axis_microvolt_per_K": {"best conducting": {"300 K": -8, "600 K": -5, "900 K": 2}, "second": {"300 K": -19, "600 K": -24, "900 K": -18}, "third": {"300 K": -5, "600 K": 4, "900 K": 10}}, "undoped_conductivity_over_relaxation_time_1e18_per_ohm_m_s": {"300 K": 92, "600 K": 89, "900 K": 87}, "undoped_conductivity_over_relaxation_time_by_axis_1e18_per_ohm_m_s": {"best conducting": {"300 K": 140, "600 K": 130, "900 K": 130}, "second": {"300 K": 130, "600 K": 130, "900 K": 120}, "third": {"300 K": 8.6, "600 K": 9.0, "900 K": 9.2}}, "undoped_carriers_of_each_sign_per_cm3": {"300 K": 1.6e+21, "600 K": 1.6e+21, "900 K": 1.7e+21}, "fermi_level_above_the_conduction_band_bottom_eV": {"300 K": [0.27, 0.27, 0.28, 0.32], "600 K": [0.27, 0.27, 0.27, 0.32], "900 K": [0.26, 0.26, 0.26, 0.31]}, "conductivity_mass_in_electron_masses": {"300 K": [0.77, 0.77, 0.78, 0.87], "600 K": [0.85, 0.86, 0.87, 0.98], "900 K": [1.0, 1.0, 1.0, 1.1]}, "seebeck_mass_in_electron_masses": {"300 K": [1.7, 1.7, 1.7, 1.5], "600 K": [1.5, 1.5, 1.5, 1.2], "900 K": [1.3, 1.3, 1.3, 1.1]}, "highest_power_factor_over_relaxation_time_1e10_W_per_m_K2_s": {"300 K": null, "600 K": 1.6, "900 K": 0.5}, "doping_at_that_power_factor_per_cm3": {"300 K": null, "600 K": 1e+17, "900 K": 1e+17}, "seebeck_coefficient_at_that_power_factor_microvolt_per_K": {"300 K": null, "600 K": -13, "900 K": -8}, "overlap_of_these_bands_eV": 0.48}, "ground_state": {"method": "r²SCAN", "program": "dft", "energy_above_hull_meV_per_atom": 0, "magnetic_order": "none"}, "notes_on_the_results": {"notes": ["The bands are r²SCAN's, corrected by a fit to HSE06's own levels at 51 k-points. Near the edges the fit misses a point that is left out of it by about 18 meV, on average.", "The bands have an overlap of 0.48 eV. A narrow gap or an overlap can change much with the method, and these results with it. HSE06 was made self-consistent on a thin k-mesh, which can widen a narrow gap by about 0.05 eV.", "Within 0.3 eV of their bottom, the conduction bands have minima at the zone-boundary point k = (1, 0, −0.5) (one valley), at a point near k = (0.01, 0.06, −0.5) (2 valleys, 0.10 eV higher), at a point near k = (0.08, 0.25, −0.08) (2 valleys, 0.10 eV higher) and at the zone-boundary point k = (0.5, 0.5, 0) (one valley, 0.27 eV higher). Here k is in the reciprocal axes of the conventional cell. Valleys with a barrier of under 15 meV between them count as one. Where two bands cross, the interpolation can make the crossing look like a valley.", "The sums count the calculated bands' states within 1.2 eV of the band edges, with BoltzTraP2's limit on the Fermi function's argument (fd._FD_XMAX) set to 60. For the second set, our script finds the mean squared velocity at each energy in bins of 0.005 meV, on up to eight randomly shifted k-meshes.", "BoltzTraP2 interpolated the bands from 2,644 k-points that symmetry leaves distinct, and misses further points near the edges by about 2 meV. The crystal's lattice planes lie up to 8.0 Å apart, so each k-point near a band edge was put on a line of 16 across the zone, at right angles to those planes. As a check, the sums were repeated with lines of half as many, and with a Fourier series that is smoother from one line to the next, and on a coarser mesh of the interpolated bands, each time with other random shifts. That changes the given tables of Seebeck coefficients and conductivities by 2% or less, with a coefficient's size taken as at least 86 μV/K and at most 500. Any that it changes by over 5%, or doesn't give, is null, as is an axis's coefficient wherever its conductivity is. So is any mass or power factor that rests on one, or itself changes by over 10%, or whose best doping isn't settled.", "If the real crystal has a gap, even HSE06 may leave it too narrow or closed, since the structure was relaxed without one, which can move the bonds that set it.", "The undoped crystal's own electrons and holes change the coefficient by 10 μV/K or more up to 10²¹ per cm³ at 300 K, up to 10²¹ at 600 K and up to 10²¹ at 900 K, and the second set's often at heavier doping and lower temperature too. Those values hang on the overlap, and on giving electrons and holes the same relaxation time.", "The undoped values hang on the overlap, and the coefficient above all on the assumption that electrons and holes have the same relaxation time. At 300, 600 and 900 K the two sets disagree even in its sign, so the bands alone don't settle it.", "The highest power factor is sought among the dopings of 10¹⁷ to 10²¹ per cm³ that give the coefficient the carriers' own sign, and leave the Fermi level within 0.5 eV of the overlap. At 600 and 900 K it is still rising at one of those limits. At 600 and 900 K its coefficient is under 100 μV/K in size, so the carriers' own conduction of heat would leave a poor thermoelectric."]}, "run_times": {"this_property": ["r²SCAN+SOC single point with band energies, 13 runs (18 atoms, 240 k-points): from 35 s (bands at 14 k-points) to 2.1 min (bands at 57 k-points) on 16 vCPUs, summing to 16 min.", "Gaussian-process model of a hybrid's correction to the bands, 4 runs: 1 to 2 s each on 4 vCPUs (AMD EPYC), summing to 7 s.", "HSE06+SOC single point with band energies, 4 runs (18 atoms, 25 k-points, light settings): from 2.3 min (bands at 12 k-points) to 4.8 min (bands at 9 k-points) on 16 vCPUs (Intel Xeon), summing to 14 min.", "r²SCAN+SOC single point with band energies, 22 runs (18 atoms, 240 k-points): from 63 s to 12 min (both of those: bands at 91 k-points) on 16 vCPUs (Intel Xeon), summing to 69 min.", "BoltzTraP2, band interpolation and Boltzmann transport, 3 runs (18 atoms, 8 bands): from 1.8 min (1,420 irreducible k-points) to 3.3 min (2,644 irreducible k-points) on 16 vCPUs, summing to 8.2 min.", "BoltzTraP2, band interpolation and Boltzmann transport (18 atoms, 8 bands, 2,644 irreducible k-points): 1.8 min on 4 vCPUs (Intel Xeon).", "BoltzTraP2, band interpolation and search for valleys (18 atoms, 8 bands, 647 irreducible k-points): 27 s on 4 vCPUs (Intel Xeon).", "Together these used 29 vCPU-hours."]}}